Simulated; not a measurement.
{"formula": "Bi4SeS5", "space_group": "C2/m", "property": "point defect", "of": {"defect": "Se vacancy"}, "method": {"name": "HSE06 supercell at one k-point, with the atoms held where r²SCAN+rVV10 left them after a search in PBEsol, and corrected for its size", "program": "VASP 6.6.1, with our DFT code for the band gap and the permittivities, and pydefect 0.10.1 for the correction", "known_error": "Seven anion vacancies' levels were 0.5 eV from measured ones on average."}, "notes": ["Charges from +2 to 0 were calculated, in a supercell of 50 atoms whose images lie 10.7 Å apart. There, at one mean-value k-point, away from Γ, VASP relaxed seven defect structures with PBEsol, and then, with r²SCAN+rVV10, the best at each charge that the defect held. A relaxation stops, often at its first step in the second functional, once it is predicted to gain under 4 meV more in the first or 8 meV in the second, and that gain is counted. One that runs out of steps may have up to 50 meV left. The size correction (after Kumagai and Oba) uses a static permittivity of 62 to over 200 by axis.", "The remaining notes are on the crystal's structure and ground state.", "The ground state's two gaps alone don't show whether spin–orbit coupling has inverted the bands.", "Without spin–orbit coupling, the gap in r²SCAN+rVV10 of a compound of Pb, Bi or Po can be far wider than the real one, as it is in PbTe and Bi₂Te₃.", "With spin–orbit coupling a gap in r²SCAN+rVV10 is usually too narrow, unless the bands are inverted, so it needn't be nearer the real one than the gap without."], "caution": "Some of these results are doubtful; see the notes after them.", "structure": {"cell": {"a": 17.618, "b": 4.066, "c": 8.15, "beta": 105.84}, "sites": [["Bi", "4i", 0.1827, 0, 0.1146], ["Bi", "4i", 0.4844, 0, 0.7229], ["Se", "2a", 0, 0, 0], ["S", "2c", 0, 0, 0.5], ["S", "4i", 0.3377, 0, 0.1353], ["S", "4i", 0.3327, 0, 0.6524]], "relaxed_in": "r²SCAN+rVV10", "starting_structure": "a calculated one from the Alexandria database"}, "values": {"host_band_gap_eV": 0.99, "stable_charges": [2, 0], "further_charges_may_be_stable": true, "transition_levels": [{"charges": "+2/0", "above_valence_band_eV": 0.41, "below_conduction_band_eV": 0.58}]}, "ground_state": {"method": "r²SCAN+rVV10", "program": "our DFT code", "energy_above_hull_meV_per_atom": 102, "magnetic_order": "none"}, "notes_on_the_results": {"notes": ["VASP then ran HSE06 on three of the defect's structures and on the perfect cell, with the atoms held. Those are the states that were stable in r²SCAN or might become so, and the hybrid hasn't tested any other charge. The valence-band top is the perfect cell's highest level, moved by r²SCAN's step from its k-point to the true top, and the gap of 1.0 eV is HSE06's by our DFT code. These values leave out spin–orbit coupling, which narrows the ground state's gap by 0.48 eV.", "As the Fermi level rises through the gap, the defect's charge goes from +2 to 0. (+2/0) lies 0.41 eV above the valence-band top and 0.58 eV below the conduction-band bottom. It takes more than one electron at once (negative U), and there the charge +1 lies 0.17 eV higher. No negative state was found to be stable in the gap.", "Counting from the valence-band top, the study from r²SCAN+rVV10's energies, in the same gap, has (+2/0) at 0.39 eV.", "At a charge of +2, its 6 nearest Bi (at first 2.99 to 3.10 Å away) move by up to 0.3 Å outwards. At a charge of 0, its 6 nearest Bi (at first 2.99 to 3.10 Å away) move by up to 0.2 Å inwards.", "No run was made at a negative charge, since the search stops where PBEsol shows no level of the defect's own for more electrons, so such a state isn't ruled out. Not every starting structure settled in the search for a distortion that traps an electron at a charge of +2, so a lower state at a charge of +1 may have been missed."]}, "run_times": {"this_property": ["Our DFT code, r²SCAN single point, 2 runs (10 atoms): 6 s (36 k-points) and 20 s (160 k-points) on 4 vCPUs (Intel Xeon).", "Our DFT code, r²SCAN single point with band energies, 3 runs (10 atoms, 96 k-points): from 10 s (bands at 15 k-points) to 59 s (bands at 157 k-points) on 4 vCPUs (Intel Xeon), summing to 97 s.", "Our DFT code, HSE06 single point with band energies (10 atoms, 80 k-points, bands at 7 k-points): 4.8 min on 16 vCPUs (AMD EPYC).", "Our DFT code, r²SCAN single point with band energies (10 atoms, 80 k-points, bands at 4 k-points): 12 s on 4 vCPUs (AMD EPYC).", "Our DFT code, r²SCAN DFPT Γ-point phonons, permittivity and Born charges with their ground state (10 atoms, 96 k-points, 1,024-point k-mesh for the density and further k-points of its own for the field's response): 15 s on one H100 GPU.", "Our DFT code, r²SCAN DFPT Γ-point phonons with their ground state (10 atoms, 405 k-points): 34 min on 16 vCPUs (Intel Xeon 6975P-C).", "pydefect, finite-size charge corrections, 8 runs: 2 to 4 s each on 4 vCPUs (AMD EPYC), summing to 22 s.", "Its runs, timed or not, include those on the perfect crystal, and the semilocal search for the defect's structures."]}}